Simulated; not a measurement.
{"formula": "La8Ge3Te4S", "space_group": "R-3m", "property": "electric field gradients and quadrupole couplings", "method": {"name": "r²SCAN+rVV10", "program": "dft", "known_error": "In our tests on 74 crystals, 83 quadrupole couplings of various elements lay typically 10% from the measured ones, and within 25% four times in five, though small ones can be far off."}, "notes": ["The gradients are for atoms at rest. Vzz is the tensor's principal value of largest size. A coupling is the size of eQVzz/h, for the isotope's tabulated quadrupole moment Q (Stone, IAEA, INDC(NDS)-0833, 2021). A site's number counts its element's sites in the structure's order.", "Spin–orbit coupling is left out, which can move the gradients at and beside Te. In our tests it moved some heavy elements' by next to nothing, and Bi's in Bi₂Se₃ by over half."], "caution": "Some of these results are doubtful; see the notes after them.", "values": {"sites": {"La1": {"Vzz_1e21_V_per_m2": 0.26, "asymmetry": 0.0, "Vzz_axis": "along c", "isotope": "139La", "quadrupole_coupling_size_MHz": 1.29, "highest_NQR_line_MHz": 0.276}, "La2": {"Vzz_1e21_V_per_m2": 6.31, "asymmetry": 0.14, "Vzz_axis": "along its bonds to S and Te", "isotope": "139La", "quadrupole_coupling_size_MHz": 31.4, "highest_NQR_line_MHz": 6.72}, "Ge": {"Vzz_1e21_V_per_m2": 1.07, "asymmetry": 0.92, "isotope": "73Ge", "quadrupole_coupling_size_MHz": 5.05, "highest_NQR_line_MHz": 0.782}, "Te1": {"Vzz_1e21_V_per_m2": null}, "Te2": {"Vzz_1e21_V_per_m2": 3.19, "asymmetry": 0.88}, "S": {"Vzz_1e21_V_per_m2": 0.4, "asymmetry": 0.0, "isotope": "33S", "quadrupole_coupling_size_MHz": 0.669, "highest_NQR_line_MHz": 0.335}}}, "structure": {"cell": {"a": 8.877, "c": 22.302}, "sites": [["La", "6c", 0, 0, 0.2421], ["La", "18h", 0.1656, 0.8344, 0.0923], ["Ge", "9d", 0.5, 0, 0.5], ["Te", "3a", 0, 0, 0], ["Te", "9e", 0.5, 0, 0], ["S", "3b", 0, 0, 0.5]], "relaxed_in": "r²SCAN+rVV10", "starting_structure": "a calculated one from the Alexandria database"}, "ground_state": {"method": "r²SCAN+rVV10", "program": "dft", "energy_above_hull_meV_per_atom": 2, "magnetic_order": "none"}, "notes_on_the_results": {"notes": ["In 10²¹ V/m², Vzz comes out as −0.41 (asymmetry 0.00) at Te1. That isn't given as a value, since it changes much with the k-points.", "At La1, a coarser mesh of k-points changes the gradient by 19%.", "At Ge, Te2 and S, a coarser mesh of k-points may change the gradient by up to a quarter, or by 0.04 × 10²¹ V/m² where it is small.", "Where the asymmetry is near 1, Vzz's sign and axis say little."]}, "run_times": {"this_property": ["r²SCAN+rVV10 single point with electric field gradients, 2 runs (16 atoms): 22 s (7×7×7 k-mesh) and 22 s (6×6×6 k-mesh) on 16 vCPUs (AMD EPYC)."]}}